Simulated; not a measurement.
{"formula": "Sr2US4", "space_group": "Pbam", "property": "refractive index and optical absorption", "method": {"name": "r²SCAN+rVV10 by independent particles, moved to HSE06's gap, without excitons, local fields, phonons or spin–orbit coupling", "program": "dft", "known_error": "In our test on PbTe, whose gap spin–orbit coupling nearly closes, this method falsely made it a solar cell of 28% efficiency."}, "notes": ["Spin–orbit coupling, which is left out, splits a partly filled f shell, and may change the gap and this spectrum markedly.", "The onsets share the error of HSE06's gap. We have no test on such magnets, and in our tests on four magnetic dioxides of actinides HSE06 missed the measured gap by 0.3 eV on average.", "Coordinates of k are in the reciprocal axes of the conventional cell.", "The remaining notes are on the crystal's structure and ground state.", "A partly filled 5f shell has several states in r²SCAN, and a calculation can end in one that is up to 0.1 eV per atom above the lowest, with another gap and another ranking of the magnetic orders.", "The ground state's moments on uranium are the spins alone, without the orbital moments that spin–orbit coupling brings. The real moments on uranium, and their order, may be quite different, or they may vanish.", "r²SCAN puts the filled 5f levels of uranium too high and the empty ones too low, so the real gap may be much wider than r²SCAN's.", "With spin–orbit coupling a gap in r²SCAN+rVV10 is usually too narrow, so it needn't be nearer the real one than the gap without.", "r²SCAN+rVV10 can choose the wrong magnetic order, or give one to a crystal that really has none."], "caution": "Some of these results are doubtful; see the notes after them.", "structure": {"cell": {"a": 7.336, "b": 11.992, "c": 4.227}, "sites": [["Sr", "4g", 0.0837, 0.3176, 0], ["U", "2b", 0, 0, 0.5], ["S", "4g", 0.2314, 0.0483, 0], ["S", "4h", 0.1346, 0.795, 0.5]], "relaxed_in": "r²SCAN+rVV10", "starting_structure": "a calculated one from the Alexandria database"}, "values": {"refractive_index_at_long_wavelengths": 2.2, "electronic_permittivity": 4.82, "refractive_index_at_589_nm": 2.29, "refractive_index_at_589_nm_by_polarisation": {"along a": 2.24, "along b": 2.26, "along c": 2.38}, "birefringence_at_long_wavelengths": 0.089, "birefringence_at_589_nm": 0.141, "abbe_number": null, "onset_of_direct_absorption_at_1_per_μm_eV": 2.71, "onset_above_band_gap_eV": 0.23, "onset_of_direct_absorption_at_10_per_μm_eV": 3.4, "direct_absorption_at_589_nm_per_μm": 0, "efficiency_of_an_ideal_solar_cell_0.5_μm_thick_by_direct_absorption_percent": 8.0}, "ground_state": {"method": "r²SCAN+rVV10", "program": "dft", "energy_above_hull_meV_per_atom": 13, "magnetic_order": "ferromagnetic", "kind_of_order_is_decided_in_this_method": false}, "notes_on_the_results": {"notes": ["Spin–orbit coupling takes much of r²SCAN+rVV10's gap, so this spectrum, which lacks it, may be far from the real one.", "Every transition is moved up by 1.77 eV, which makes the least direct gap 2.58 eV, as in HSE06. The band gap in HSE06 is 2.48 eV, and without phonons nothing is absorbed between the two.", "The transition across r²SCAN+rVV10's least direct gap, at the zone-boundary point k = (0, 0, 0.5), is forbidden or nearly so: its Kane energy 2|p|²/m is under 0.01 eV. The first transition at that point whose mean Kane energy is 1 eV or more lies 2.39 eV higher.", "Some polarisation reaches 1 per μm at 2.68 eV, and at 2.76 eV all of them do, a spread of 0.08 eV. By axis, it is first reached at 2.73 eV along a, 2.76 eV along b and 2.68 eV along c.", "Up to 10 eV, the mean ε₂, smoothed by 0.1 eV, has peaks of 0.67 at 3.0 eV, 1.8 at 3.5 eV and 6.1 at 7.0 eV.", "The mean index rises by 0.1081 from 656 to 486 nm, for an Abbe number of 12.0, which doesn't count, since the crystal absorbs at or near those wavelengths.", "Sunlight (AM1.5G) offers 6.4 mA/cm² above the band gap of 2.48 eV, of which a film 500 nm thick on a mirror, with no reflection at its front, absorbs 4.0 by direct transitions. With only the radiative loss of a perfect absorber with that gap, a film's efficiency would be 8.0%. That is as uncertain as the absorption near the edge.", "The shift exceeds the gap that it corrects, so the strength of the absorption near the edge is uncertain. Where that absorption is strong, the index is uncertain too, even at long wavelengths. In a magnet one shift for all transitions is crude, and those within an ion's own shell, which colour many such crystals, are missing. With uranium, spin–orbit coupling could lower the edge by anything from almost nothing to about 1.2 eV, and no value from this spectrum is corrected for that. If p, d or f levels of uranium form a band edge, spin–orbit coupling mixes them, which can brighten a weak or forbidden transition, though not one that parity forbids, and can shrink the spread between polarisations. r²SCAN+rVV10 misplaces the f levels of uranium, so the transitions from or to them are unreliable.", "The remaining notes are on the crystal's structure and ground state.", "The magnetic order is undecided, since the lowest states are too close to rank with confidence.", "The gap depends on the order: in r²SCAN+rVV10 and on the same k-points, another state, with opposed spins and no net moment, has a gap that is 0.05 eV wider."]}, "run_times": {"this_property": ["HSE06 single point with band energies, 2 runs (14 atoms, 30 k-points, bands at 9 k-points, spin-polarised): 12 to 16 min each on 16 vCPUs (Intel Xeon).", "PBEsol+U single point, 2 runs (14 atoms, 6 k-points, spin-polarised): 18 to 53 s each on 4 vCPUs (Intel Xeon).", "PBEsol+U search for the lowest filling of the orbitals (14 atoms, 6 k-points, spin-polarised, light settings): 3.5 min on 4 vCPUs (Intel Xeon).", "r²SCAN+rVV10 single point with independent-particle optics, 2 runs (14 atoms, 120 k-points, spin-polarised): 81 s (1 k-point for the optics, 66 empty bands) and 15 min (111 empty bands, k·p interpolation between the k-points) on 16 vCPUs (Intel Xeon).", "Together these used 12 vCPU-hours."]}}